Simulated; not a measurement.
{"formula": "Sr2MgSbAs", "space_group": "Cmc2_1", "property": "Seebeck coefficient against doping and temperature", "of": {"carriers": "electrons"}, "method": {"name": "Boltzmann equation at a constant relaxation time, on r²SCAN's bands with spin–orbit coupling and without rVV10", "program": "The DFT code and BoltzTraP2 26.3.1", "known_error": "In our only tests with gaps over 1 eV in r²SCAN, on three oxides and TiCoSb, whose gaps reach 2.2 eV, it fell short of all 14 measured coefficients, typically by a third. Our checks add no k-points between the lines that a note describes, so a value can occasionally be off by several times what they show, above all where many bands cross near an edge, as in a supercell."}, "notes": ["Each mass is that of one parabolic band with as many electrons and the same conductivity or Seebeck coefficient.", "The values without an axis are for grains of all orientations side by side.", "While one sign of carrier conducts, the coefficient depends on how the relaxation time changes with energy, and not on its length. The second set of values has scattering in proportion to the density of states, which in doped crystals missed measurements by more, nearly always falling short, and sometimes had the wrong sign.", "Doping only moves the Fermi level in the static crystal's bands, which is crude at 10²¹ per cm³. Phonon drag and polarons are left out, and whether the crystal can be so doped or so heated isn't calculated.", "The remaining notes are on the crystal's structure and ground state.", "The gap in r²SCAN+rVV10 is typically 20 to 30% too narrow, by our tests."], "values": {"net_doping_per_cm3": [1e+18, 1e+19, 1e+20, 1e+21], "seebeck_coefficient_microvolt_per_K": {"300 K": [-405, -216, -78, -36], "600 K": [-509, -314, -147, -65], "900 K": [-579, -385, -206, -90]}, "seebeck_coefficient_with_scattering_by_density_of_states_microvolt_per_K": {"300 K": [-353, -166, -32, -9], "600 K": [-440, -245, -77, -3], "900 K": [-495, -300, -118, -9]}, "seebeck_coefficient_by_axis_microvolt_per_K": {"a": {"300 K": [-406, -216, -78, -32], "600 K": [-509, -314, -146, -58], "900 K": [-577, -383, -203, -82]}, "b": {"300 K": [-397, -206, -52, -40], "600 K": [-482, -286, -113, -81], "900 K": [-547, -355, -180, -112]}, "c": {"300 K": [-410, -221, -94, -49], "600 K": [-526, -331, -163, -83], "900 K": [-601, -407, -227, -110]}}, "conductivity_over_relaxation_time_1e18_per_ohm_m_s": {"300 K": [0.077, 0.76, 6.7, 41], "600 K": [0.069, 0.68, 6.2, 39], "900 K": [0.06, 0.59, 5.5, 37]}, "conductivity_over_relaxation_time_by_axis_1e18_per_ohm_m_s": {"a": {"300 K": [0.17, 1.7, 15, 88], "600 K": [0.15, 1.5, 14, 83], "900 K": [0.13, 1.3, 12, 77]}, "b": {"300 K": [0.025, 0.24, 1.8, 6.8], "600 K": [0.019, 0.19, 1.4, 6.8], "900 K": [0.015, 0.14, 1.2, 6.9]}, "c": {"300 K": [0.036, 0.36, 3.6, 28], "600 K": [0.036, 0.36, 3.5, 28], "900 K": [0.034, 0.34, 3.3, 27]}}, "undoped_seebeck_coefficient_microvolt_per_K": {"600 K": -331, "900 K": -245}, "undoped_seebeck_coefficient_with_scattering_by_density_of_states_microvolt_per_K": {"600 K": -638, "900 K": -448}, "undoped_seebeck_coefficient_by_axis_microvolt_per_K": {"a": {"600 K": -350, "900 K": -256}, "b": {"600 K": -152, "900 K": -44}, "c": {"600 K": -359, "900 K": -304}}, "undoped_conductivity_over_relaxation_time_1e18_per_ohm_m_s": {"600 K": 6.1e-05, "900 K": 0.0048}, "undoped_conductivity_over_relaxation_time_by_axis_1e18_per_ohm_m_s": {"a": {"600 K": 0.00013, "900 K": 0.01}, "b": {"600 K": 1.9e-05, "900 K": 0.0014}, "c": {"600 K": 3.1e-05, "900 K": 0.0026}}, "undoped_carriers_of_each_sign_per_cm3": {"600 K": 570000000000000.0, "900 K": 5.3e+16}, "fermi_level_above_the_conduction_band_bottom_eV": {"300 K": [-0.06, 0.01, 0.14, 0.4], "600 K": [-0.17, -0.05, 0.11, 0.39], "900 K": [-0.32, -0.14, 0.07, 0.37]}, "conductivity_mass_in_electron_masses": {"300 K": [0.37, 0.37, 0.42, 0.69], "600 K": [0.41, 0.41, 0.45, 0.72], "900 K": [0.47, 0.47, 0.51, 0.77]}, "seebeck_mass_in_electron_masses": {"300 K": [0.5, 0.51, 0.59, 1.2], "600 K": [0.56, 0.57, 0.64, 1.1], "900 K": [0.66, 0.67, 0.73, 1.1]}, "highest_power_factor_over_relaxation_time_1e10_W_per_m_K2_s": {"300 K": 5.9, "600 K": 17, "900 K": 31}, "doping_at_that_power_factor_per_cm3": {"300 K": 8e+20, "600 K": 8e+20, "900 K": 7e+20}, "seebeck_coefficient_at_that_power_factor_microvolt_per_K": {"300 K": -42, "600 K": -73, "900 K": -106}, "with_a_coefficient_of_at_least_100_microvolt_per_K": {"highest_power_factor_over_relaxation_time_1e10_W_per_m_K2_s": {"300 K": 4.2, "600 K": 15}, "doping_at_that_power_factor_per_cm3": {"300 K": 4e+19, "600 K": 3e+20}, "seebeck_coefficient_at_that_power_factor_microvolt_per_K": {"300 K": -117, "600 K": -100}}, "gap_of_these_bands_eV": 1.16}, "structure": {"cell": {"a": 4.555, "b": 17.025, "c": 8.041}, "sites": [["Sr", "4a", 0, 0.0393, 0], ["Sr", "4a", 0, 0.2129, 0.3603], ["Mg", "4a", 0, 0.403, 0.1572], ["Sb", "4a", 0, 0.4332, 0.7966], ["As", "4a", 0, 0.1697, 0.7377]], "relaxed_in": "r²SCAN+rVV10", "starting_structure": "a calculated one from the Open Quantum Materials Database"}, "ground_state": {"method": "r²SCAN+rVV10", "program": "dft", "energy_above_hull_meV_per_atom": 5, "magnetic_order": "none"}, "notes_on_the_results": {"notes": ["The bands have a gap of 1.16 eV, against a gap of 1.24 eV without spin–orbit coupling.", "Within 0.3 eV of their bottom, the conduction bands have minima at the zone-boundary point k = (0, 1, 0) (one valley) and at Γ (one valley, 0.14 eV higher). Here k is in the reciprocal axes of the conventional cell. Valleys with a barrier of under 15 meV between them count as one. Where two bands cross, the interpolation can make the crossing look like a valley.", "The sums count the calculated bands' states within 1.2 eV of the band edges, with BoltzTraP2's limit on the Fermi function's argument (fd._FD_XMAX) set to 60. For the second set, our script finds the mean squared velocity at each energy in bins of 0.005 meV, on up to eight randomly shifted k-meshes.", "BoltzTraP2 interpolated the bands from 404 k-points that symmetry leaves distinct, and misses further points near the edges by about 1 meV. The crystal's lattice planes lie up to 8.5 Å apart, so each k-point near a band edge was put on a line of 16 across the zone, at right angles to those planes. As a check, the sums were repeated with lines of half as many, and with a Fourier series that is smoother from one line to the next, each time with other random shifts. That changes the given tables of Seebeck coefficients and conductivities by 3% or less, with a coefficient's size taken as at least 86 μV/K and at most 500.", "The undoped values hang on the gap, and the coefficient above all on the assumption that electrons and holes have the same relaxation time. At 600 and 900 K they hold only for a perfect crystal, since a real one's defects can outnumber so few carriers. At 300 K so few carriers cross the gap that they aren't given.", "The highest power factor is sought among the dopings of 10¹⁷ to 10²¹ per cm³ that give the coefficient the carriers' own sign, and leave the Fermi level within 0.5 eV of the gap. At 300 and 600 K its coefficient is under 100 μV/K in size, so the carriers' own conduction of heat would leave a poor thermoelectric."]}, "run_times": {"this_property": ["r²SCAN single point, 2 runs (10 atoms): 10 s (45 k-points) and 23 s (144 k-points) on 4 vCPUs (AMD EPYC).", "r²SCAN single point with band energies, 2 runs (10 atoms, 45 k-points): 16 s (bands at 17 k-points) and 68 s (bands at 62 k-points) on 4 vCPUs (AMD EPYC).", "r²SCAN+SOC single point with band energies, 4 runs (10 atoms, 45 k-points): from 27 s (bands at 28 k-points) to 54 s (bands at 81 k-points) on 16 vCPUs (AMD EPYC), summing to 2.6 min.", "r²SCAN+SOC single point with band energies (10 atoms, 45 k-points, bands at 216 k-points): 2.1 min on 16 vCPUs (Intel Xeon).", "BoltzTraP2, band interpolation and Boltzmann transport, 3 runs (10 atoms, 18 bands): from 24 s to 51 s (both of those: 404 irreducible k-points) on 4 vCPUs (AMD EPYC), summing to 2.0 min.", "BoltzTraP2, band interpolation and search for valleys (10 atoms, 18 bands, 194 irreducible k-points): 10 s on 4 vCPUs (AMD EPYC).", "Together these used 92 vCPU-minutes."]}}